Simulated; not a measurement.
{"film": "amorphous In–Ga–Zn oxide (In:Ga:Zn = 4:2:3)", "defect": "one H in an oxygen vacancy", "method": "Plane-wave PAW DFT in VASP 6.6.1, with the potentials In_d, Ga_d_GW, Zn, O and H, at 450 eV, in a periodic amorphous cell of about 72 metal atoms, made self-consistent at the one k-point (¼, ¼, ¼). Each run begins with a rough one in PBEsol, which in a charged cell gives a BRMIX warning, as it starts from neutral atoms. Every run is a single point at a structure that r²SCAN relaxed in our DFT code, in a cell that a learned potential had quenched. A defect's structure is a minimum from a search about one site. It needn't be the lowest there, nor its charge the stable one. The cell has one defect for about 100 O, and a uniform background cancels any charge. Its O are matched to the perfect film's by the least movement, which also names any vacant site, and a distance from the defect is from the nearest of that site and its H. r²SCAN and LAK are meta-GGAs, and HSE06 is a screened hybrid. A quadrupole coupling, as NMR sees it, is C_Q = eQV_zz/h, where V_zz is the largest principal value in size of the electric field gradient at the nucleus, with the atoms at rest and no spin. η is that tensor's asymmetry, from 0 to 1, and near 1 the sign of C_Q means little. Q is 2.85783 for ²H, −25.58 for ¹⁷O, 772 for ¹¹⁵In, 107 for ⁷¹Ga and 122 for ⁶⁷Zn, in mb (Pyykkö, Mol. Phys. 116, 1328, 2018), the last good to 8%. The cores are frozen, so their polarisation is left out. The atoms described are any H, any hydroxyl's O, the nearest metal to any H on metal and, where electrons are trapped, the nearby metal or pair of metals whose spheres gain most s electrons in r²SCAN. Beside an H, those must also match the metals that hold the electrons in our DFT code. If that leaves no O or no metal, the most changed one is added, which is that within 4 Å whose 1s level the defect moves most, up or down. In, Ga and Zn count as bonded to O within 2.65, 2.35 and 2.5 Å, and to H within 2.45, 2.2 and 2.25, and H to O within 1.3.", "film's_making": "The film is modelled by 6 cubic, periodic and stoichiometric cells of 168 atoms, with no surface and no hydrogen of their own. A learned potential cooled each from a melt, at 10 K/ps from 1,900 to 700 K, at no pressure. 2 more of this film's cells were dropped for beginning to crystallise. r²SCAN relaxed the cells to zero pressure, though a cube keeps a shear stress of about 1 GPa, and aged them: it put a vacancy (neutral, and +2) or a proton at each O, or a hydride beside each metal atom, relaxed, undid that and relaxed again, and kept any form that was over 0.04 eV lower with no O–O or metal–metal bond. A wider search can still find lower ones. A sputtered or ALD film isn't made so, and its structure may differ.", "known_errors": "Against PySCF's r²SCAN with all electrons in 11 small molecules, the gradients at In, Ga and Zn were on average 10 to 12% too small with the usual potentials, and 2 to 4% with semicore ones, which free the next s and p shells. With either they were about 4% too small at O, and 3% too large at H. In four cells of amorphous InGaZnO₄, semicore potentials raised In's by 10%, Ga's by 9% and Zn's by 4%. No value here is corrected for that. In five defects' cells with the usual potentials, a cutoff of 600 eV or four k-points moved an element's in r²SCAN by under 1% on average. No larger cell was tried, and no second code has repeated a film.", "lab_check": "Against seven measured couplings of Zn, Ga and O in crystalline oxides and hydroxides, r²SCAN's median miss was 20%, which misses our bar of 15%, LAK's 20% and HSE06's 18%. r²SCAN's were 20 to 26% too small at three Ga, 43% at the one Zn, and up to 17% too large at three O. With semicore potentials, which we tried afterwards, its median miss was 18%. We found none at In or H, or in a film.", "series": "Quadrupole couplings: single H atoms in oxygen vacancies in amorphous In–Ga–Zn oxide (In:Ga:Zn = 4:2:3)", "cell": {"name": "cell 6, site 152, from a later search", "atoms_with_no_defect": "In32 Ga16 Zn24 O96", "side_Å": 13.03, "film's_density_g/cm³": 6.04}, "charge": "−1", "hydrogen_is": "H on metal", "metals_about_the_vacant_site_in_the_perfect_film": "InGaZn2", "atoms_within_4_Å_of_the_defect_or_described_below,_by_their_numbers_in_this_cell,_xyz_in_Å": "the vacant site: 1.59 0.17 -1.49; H 167: 0.00 0.00 0.00; Zn 59: 0.28 0.79 -1.47; Ga 45: 1.80 -0.73 -2.66; Zn 56: 1.37 -1.20 -0.04; In 26: 3.08 1.78 -0.40; O 77: 2.07 0.85 1.21; O 140: 1.03 2.53 -0.68; In 1: 0.42 2.02 1.54; O 139: -2.43 -0.77 0.36; O 126: 0.44 -2.30 1.25; O 153: 1.02 -2.46 -1.73; O 88: 3.37 -1.35 0.12; O 72: -1.49 2.31 0.73; O 141: -1.31 0.44 -2.53; O 146: 3.48 -1.33 -3.08; O 110: 3.91 1.87 -2.26; Ga 34: -2.78 1.01 0.70; In 12: -1.47 -2.61 0.57; O 122: 0.66 -1.06 -4.15; In 0: -2.87 -0.59 -1.69; Zn 70: 4.52 -1.56 -1.43; O 109: -2.03 -2.61 -1.69; O 104: -0.33 1.39 3.43; O 98: 0.20 2.12 -4.44; In 8: -0.48 -2.72 -3.30; In 28: -0.88 0.37 -4.62; O 158: 4.80 1.03 0.72", "about_this_form": ["A wider search in r²SCAN has since found a lower form at this site and charge.", "In r²SCAN this form's highest filled level lies over the conduction edge or within 0.3 eV of it, so in a larger cell the band may take its electrons.", "Its H is bonded as at charge +1, and metals nearby trap the two further electrons. Except in Ga-rich films with no In, such forms nearly always lie over their site's form at +1 in HSE06, even with the Fermi level at the conduction edge."], "nuclei": [{"nucleus": "²H of atom 167", "is": "an H on metal", "neighbours_(and_how_many_O_each_metal_has)": "Zn at 1.69 Å (2 O), Zn at 1.82 Å (3 O); nearest O at 2.54 and 2.58 Å", "C_Q_MHz": {"r²SCAN": 0.03, "LAK": 0.031, "HSE06": 0.032}, "η": {"r²SCAN": 0.92, "LAK": 0.91, "HSE06": 0.96}}, {"nucleus": "¹⁷O of atom 98", "is": "the most changed O within 4 Å", "neighbours_(and_how_many_O_each_metal_has)": "In at 2.04 Å (5 O), In at 2.07 Å (5 O), In at 2.13 Å (5 O)", "from_the_defect_Å": 3.8, "in_the_perfect_film": "In at 2.09 Å (5 O), In at 2.15 Å (5 O), In at 2.21 Å (5 O), Zn at 2.35 Å (4 O)", "moved_from_there_Å": 0.27, "in_the_perfect_film_in_r²SCAN": {"C_Q_MHz": -2.23, "η": 0.84}, "C_Q_MHz": {"r²SCAN": 3.83, "LAK": 3.46, "HSE06": 4.13}, "η": {"r²SCAN": 0.73, "LAK": 0.76, "HSE06": 0.71}}, {"nucleus": "⁶⁷Zn of atom 59", "is": "a metal with a share of the trapped electrons", "neighbours": "O at 1.94 and 2.05 Å; H at 1.69 Å; nearest metal Ga at 2.46 Å", "from_the_defect_Å": 1.45, "in_the_perfect_film": "O at 1.87, 1.96, 1.97 and 2.35 Å; nearest metal In at 3.12 Å", "moved_from_there_Å": 0.79, "s_electrons_gained_in_r²SCAN": 0.06, "in_the_perfect_film_in_r²SCAN": {"C_Q_MHz": -33.5, "η": 0.99}, "C_Q_MHz": {"r²SCAN": 11.5, "LAK": 11.3, "HSE06": 12.1}, "η": {"r²SCAN": 0.64, "LAK": 0.6, "HSE06": 0.56}}, {"nucleus": "⁷¹Ga of atom 45", "is": "a metal with a share of the trapped electrons", "neighbours": "O at 1.84, 1.91 and 2.11 Å; nearest metal Zn at 2.46 Å", "from_the_defect_Å": 1.49, "in_the_perfect_film": "O at 1.79, 1.82, 1.84 and 1.89 Å; nearest metal Zn at 2.81 Å", "moved_from_there_Å": 0.43, "s_electrons_gained_in_r²SCAN": 0.15, "in_the_perfect_film_in_r²SCAN": {"C_Q_MHz": 16.4, "η": 0.52}, "C_Q_MHz": {"r²SCAN": 33.1, "LAK": 33.9, "HSE06": 34.3}, "η": {"r²SCAN": 0.85, "LAK": 0.88, "HSE06": 0.88}}], "other_atoms_within_4_Å": {"columns": "the atom (and its neighbours), its distance from the defect in Å, C_Q in MHz in the perfect film in r²SCAN, the same here in r²SCAN, LAK and HSE06, and η here in r²SCAN", "rows": ["Zn 56 (3 O and 1 H, was 5 O) 1.82 -25.6 14.7 15.2 15.4 0.90", "In 26 (5 O, was 6 O) 2.45 238 273 270 286 0.98", "O 77 (In3, was In3Zn) 2.54 -3.07 3.91 3.66 4.13 0.39", "O 140 (In3Zn) 2.56 2.62 -3.23 -2.92 -3.43 0.53", "In 1 (5 O) 2.58 157 -159 -160 -166 0.71", "O 139 (In2Ga) 2.58 -3.62 4.24 3.91 4.50 0.81", "O 126 (In2Zn) 2.65 6.05 5.98 5.52 6.23 0.70", "O 153 (InGa2Zn) 2.70 -3.33 3.88 3.59 4.03 0.87", "O 88 (InZn3) 2.84 2.16 2.49 2.40 2.53 0.63", "O 72 (InGa2) 2.84 5.22 5.32 4.96 5.50 0.51", "O 141 (In2Zn) 2.88 4.67 4.43 3.99 4.73 0.42", "O 146 (InGaZn) 2.89 5.86 5.71 5.20 5.98 0.55", "O 110 (In2Zn) 2.97 5.51 5.25 4.91 5.43 0.56", "Ga 34 (4 O) 3.04 16.3 -16.6 -16.6 -17.2 0.69", "In 12 (5 O) 3.05 -204 -192 -190 -206 0.74", "O 122 (In2GaZn) 3.08 -3.31 -2.03 -1.97 -2.12 0.82", "In 0 (5 O) 3.38 -122 155 155 165 0.94", "Zn 70 (4 O) 3.40 -6.1 7.7 8.0 8.2 0.05", "O 109 (In3Zn) 3.71 1.04 1.03 -1.01 1.01 0.94", "O 104 (InGaZn) 3.72 4.00 4.29 3.91 4.52 0.72", "In 8 (5 O) 3.99 259 267 264 282 0.60", "In 28 (5 O) 3.99 206 -167 -166 -178 0.61", "O 158 (In4) 3.99 2.19 2.18 2.02 2.35 0.58"]}, "run_times": ["r²SCAN ground state, with core levels and field gradients, in VASP, 2 runs (168 atoms): 496 to 617 s each on 16 vCPUs (AMD EPYC, Intel Xeon).", "LAK ground state, with core levels and field gradients, in VASP (168 atoms): 833 s on 16 vCPUs (Intel Xeon).", "HSE06 ground state, with core levels and field gradients, in VASP (168 atoms): 2,610 s on 16 vCPUs (Intel Xeon)."]}